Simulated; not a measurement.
{"formula": "SiC", "space_group": "R3m", "property": "spontaneous polarisation and its reversal", "method": {"name": "r²SCAN, with a search for a non-polar structure from which the Berry phase could be followed, at 0 K", "program": "Our DFT code, with our own scripts for that search"}, "notes": ["The reference was relaxed with its symmetry held, and is given with its own axes, origin and order of sites.", "Of two possible references that were found, DFT was given only the one that a learned potential, PET-OMat, chose after relaxing each itself. No value here is the potential's.", "The remaining notes are on the crystal's structure and ground state.", "The gap in r²SCAN is typically 20 to 30% too narrow, by our tests."], "caution": "Some of these results are doubtful; see the notes after them.", "structure": {"cell": {"a": 3.079, "c": 52.864}, "sites": [["Si", "3a", 0, 0, 0], ["Si", "3a", 0, 0, 0.0953], ["Si", "3a", 0, 0, 0.2381], ["Si", "3a", 0, 0, 0.381], ["Si", "3a", 0, 0, 0.5238], ["Si", "3a", 0, 0, 0.6191], ["Si", "3a", 0, 0, 0.8095], ["C", "3a", 0, 0, 0.0357], ["C", "3a", 0, 0, 0.131], ["C", "3a", 0, 0, 0.2739], ["C", "3a", 0, 0, 0.4168], ["C", "3a", 0, 0, 0.5595], ["C", "3a", 0, 0, 0.6548], ["C", "3a", 0, 0, 0.8453]], "relaxed_in": "r²SCAN", "starting_structure": "a calculated one from the Materials Project"}, "values": {"spontaneous_polarisation_μC_per_cm2": null, "switching_barrier_upper_bound_meV_per_atom": null, "polar_well_depth_upper_bound_meV_per_atom": null, "ideal_switching_field_upper_bound_MV_per_cm": null, "reference_energy_above_the_crystal_meV_per_atom": 697, "reference_structure": {"space_group": "C2/m", "cell": {"a": 5.295, "b": 3.322, "c": 17.852, "beta": 97.7}, "sites": [["Si", "2a", 0, 0, 0], ["Si", "4i", 0.0684, 0, 0.2965], ["Si", "4i", 0.2114, 0, 0.5916], ["Si", "4i", 0.3605, 0, 0.8807], ["C", "2b", 0, 0.5, 0], ["C", "4i", 0.0104, 0, 0.8756], ["C", "4i", 0.1359, 0, 0.4154], ["C", "4i", 0.2788, 0, 0.7103]]}}, "ground_state": {"method": "r²SCAN", "program": "our DFT code", "energy_above_hull_meV_per_atom": 0, "magnetic_order": "none"}, "notes_on_the_results": {"notes": ["No polarisation or barrier is given. The reference is a non-polar structure halfway to the reversed crystal, but it has no gap, or one under 0.15 eV, in r²SCAN (whose gaps are usually too narrow). Routes that move the atoms far, as a large turn of a group does, or that shear the cell much, as sliding layers do, aren't tried.", "The reference lies so high that it says little of how firmly the crystal is polar, and no depth is given for the polar well.", "The remaining notes are on the crystal's structure and ground state.", "Another structure of this formula is level with the crystal within the error of its estimate. The estimate rests on a stored DFT result in VASP's r²SCAN, shifted by a fit to the scale of our DFT code's r²SCAN. Only the shift depends on a structure that a learned potential relaxed."], "on_the_method": {"known_error": "In our tests on eight crystals a second program repeated the reference's energy within about 4 meV per atom, but those references all had sound paths to their crystals, and lay less than 200 meV per atom above them."}}, "run_times": {"this_property": ["The learned potential PET-OMat, screening of polarisation-switching paths (14 atoms, 2 paths): 14 s on 4 vCPUs (Intel Xeon).", "Our DFT code, r²SCAN relaxation, 3 runs (14 atoms): from 31 s (704 k-points, 2 steps) to 87 s (80 k-points, 27 steps) on 16 vCPUs (AMD EPYC), summing to 2.6 min.", "Together these used 43 vCPU-minutes."]}}